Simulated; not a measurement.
{"formula": "LaBS3", "space_group": "Pna2_1", "property": "electronic permittivity and Born charges", "method": {"name": "HSE06 perturbation theory, with the ions held, on the structure from r²SCAN", "program": "dft", "known_error": "In our tests of HSE06 on 19 crystals without moments, the electronic permittivity was typically 2% from the measured one, and at worst 35% too low."}, "notes": ["The indices and the reflectance, at normal incidence, hold well below the gap and above the vibrations, and the polarisability is by Clausius and Mossotti's relation. A single permittivity is a mean over directions, and the single index and the reflectance follow from the mean electronic permittivity. The principal indices are listed lowest first, and the birefringence is their spread.", "Tensors have x along a and y in the plane of a and b, and a Born tensor is that of the atom at its site's listed position, with a row for each direction of the field. An element's sites are numbered in the structure's order.", "The structure's stability wasn't tested in HSE06.", "The remaining notes are on the crystal's structure and ground state.", "The gap in r²SCAN is typically 20 to 30% too narrow, by our tests."], "caution": "Some of these results are doubtful; see the notes after them.", "values": {"electronic_permittivity": 5.61, "refractive_index": 2.37, "principal_refractive_indices": [2.302, 2.393, 2.411], "birefringence": 0.109, "reflectance_below_the_gap": 0.165, "electronic_polarisability_Å3_per_formula_unit": 15.4, "electronic_permittivity_tensor": [[5.3, 0, 0], [0, 5.81, 0], [0, 0, 5.73]], "born_charges_e": [{"site": "La", "mean": 4.16, "tensor": [[3.83, 0, -0.37], [-0.03, 4.27, -0.43], [0.15, -0.24, 4.38]]}, {"site": "B", "mean": 1.61, "tensor": [[1.31, -0.96, 1.02], [-0.69, 1.85, 0.61], [0.92, 0.92, 1.67]]}, {"site": "S1", "mean": -1.93, "tensor": [[-1.95, -0.19, -0.8], [-0.22, -2.27, -0.09], [-0.85, -0.13, -1.57]]}, {"site": "S2", "mean": -1.96, "tensor": [[-1.28, 0.55, 0.05], [0.5, -1.98, -0.17], [-0.14, -0.27, -2.62]]}, {"site": "S3", "mean": -1.88, "tensor": [[-1.91, -0.41, 0.1], [-0.35, -1.87, -0.65], [0.26, -0.65, -1.87]]}]}, "structure": {"cell": {"a": 7.805, "b": 6.04, "c": 9.033}, "sites": [["La", "4a", 0.1138, 0.0738, 0], ["B", "4a", 0.1479, 0.5939, 0.1719], ["S", "4a", 0.0052, 0.5896, 0.0149], ["S", "4a", 0.1719, 0.8347, 0.2917], ["S", "4a", 0.2034, 0.8659, 0.7037]], "relaxed_in": "r²SCAN", "starting_structure": "a guess, made by putting other elements into another crystal's structure, and relaxing or resizing it with learned potentials"}, "ground_state": {"method": "r²SCAN", "program": "dft", "energy_above_hull_meV_per_atom": 0, "magnetic_order": "none"}, "notes_on_the_results": {"notes": ["Those differ slightly, which adds to the error of any difference between the runs, and can by itself fail a check.", "The field's k-mesh was a little too coarse. So HSE06's response is corrected by two thirds of the change that r²SCAN shows from that mesh to a converged one, since HSE06's electronic permittivity changed by about that share in our tests. Uncorrected, the mean electronic permittivity is 5.54."]}, "run_times": {"this_property": ["HSE06 single point (20 atoms, 12 k-points): 27 s on 16 vCPUs (AMD EPYC).", "HSE06 DFPT permittivity and Born charges with their ground state (20 atoms, 12 k-points): 10 min on 32 vCPUs (AMD EPYC).", "r²SCAN DFPT permittivity and Born charges with their ground state (20 atoms, 12 k-points): 57 s on 16 vCPUs (AMD EPYC).", "r²SCAN DFPT permittivity and Born charges with their ground state (20 atoms, 54 k-points, further k-points of its own for the field's response): 19 s on 16 vCPUs (AMD EPYC).", "Together these used 5.8 vCPU-hours."]}}